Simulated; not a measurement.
{"formula": "Fe5NiPt6", "space_group": "Cmmm", "property": "magnetocrystalline anisotropy and orbital moments", "method": {"name": "r²SCAN with spin–orbit coupling, in the projected form, by second variation, summed by tetrahedra", "program": "dft", "known_error": "On 20 ferromagnetic metals in our tests, given their measured structures and orders, it had the measured easy direction for 16 and the anisotropy constant within a factor of two for 10, but another order can reverse its sign. r²SCAN has no unique form for spins that can tilt. On 60 random magnets with small cells, in the DFT code but with smearing, older PAW data and coarser k-meshes, the spin–orbit part in its multicollinear form, which we trust less, differed from the projected form's by a median of 21%, and had the other sign for 6. In the projected form, second variation came within 10% of self-consistent runs for 56 of the 58 of those that had both."}, "notes": ["The anisotropy field is 2K/M, the magnetic hardness is √(K/μ₀M²), and the bound on the energy product is for a coercivity as large as that field.", "With so heavy an element, second variation can be a third off a self-consistent result.", "The anisotropy is for 0 K, and includes the dipolar energy. We haven't tested the orbital moments against measurements.", "An element's sites are numbered as they come in the structure.", "The remaining notes are on the crystal's structure and ground state.", "r²SCAN puts the magnetic metals Cr, Fe and Co too low in energy beside many of their compounds, so one that has been made can seem unstable, most of all where that element is among its competing phases.", "r²SCAN can give a metal moments that are too large, or that the real one lacks, and can choose the wrong order."], "structure": {"cell": {"a": 3.876, "b": 11.632, "c": 7.356}, "sites": [["Fe", "2a", 0, 0, 0], ["Fe", "4i", 0, 0.3273, 0], ["Fe", "4j", 0, 0.3417, 0.5], ["Ni", "2d", 0, 0, 0.5], ["Pt", "4l", 0, 0.5, 0.2464], ["Pt", "8n", 0, 0.1664, 0.2579]], "relaxed_in": "r²SCAN", "starting_structure": "a calculated one from the Alexandria database"}, "values": {"anisotropy_constant_MJ_per_m3": 3.79, "anisotropy_energy_meV_per_magnetic_atom": 0.65, "easy_axis": "c", "hard_axis": "a", "direction_is_clear_of_the_k_point_error": true, "anisotropy_field_T": 6.9, "magnetic_hardness_parameter": 1.58, "bound_on_the_energy_product_kJ_per_m3": 379, "spin_magnetisation_T": 1.38, "orbital_moments_μB": {"spins along c": {"Fe1": 0.084, "Fe2": 0.074, "Fe3": 0.072, "Ni": 0.044, "Pt1": 0.089, "Pt2": 0.09}, "spins along b": {"Fe1": 0.08, "Fe2": 0.065, "Fe3": 0.079, "Ni": 0.042, "Pt1": 0.093, "Pt2": 0.091}}}, "ground_state": {"method": "r²SCAN", "program": "dft", "energy_above_hull_meV_per_atom": 1, "magnetic_order": "ferromagnetic"}, "notes_on_the_results": {"notes": ["Spin–orbit coupling is added to the collinear state by second variation. In r²SCAN the spin moments within atomic spheres are Fe1 3.34, Fe2 3.29, Fe3 3.43, Ni 0.90, Pt1 0.44, Pt2 0.44 μB. The magnetic atoms are taken to be those of Fe1, Fe2, Fe3 and Ni.", "The easiest direction is c. Spins along b cost 0.65 meV per magnetic atom more, and along a, the hardest, 0.83. The barrier between the first two is K = 3.79 MJ/m³, to within about 0.08 from the k-points and how they are summed.", "In meV per magnetic atom, the energy along b less that along c is made of +0.70 from spin–orbit coupling in second variation with smearing, −0.02 from removing the smearing and −0.03 from the dipolar fields between the atoms (without a sample's shape). Half the change in each element's spin–orbit energy is Fe −0.26, Ni −0.02, Pt +0.88. That splits what two elements cause together equally between them, and would add up to the first part if second order were exact.", "Orbital moments are means over a site's atoms, projected on orthogonalised (Löwdin) atomic orbitals, in second variation, and positive where parallel to the atom's spin.", "The dipolar part is summed over the spin density of the run without spin–orbit coupling. It leaves out each atom's field on itself, taking an atom to be all the points that lie nearest to it.", "In its projected form, r²SCAN sees the spin density only along the direction that is being tested, so a tilt of the spins away from that direction has no exchange field.", "The finest k-mesh has 8,100 points. The directions' energies are summed on it by tetrahedra, which have no smearing but converge more slowly with the k-mesh. The density, the spin and orbital moments and the elements' shares have a Gaussian smearing of 0.1 eV. The PAW data and the cutoff, of 627 eV, are the defaults of the DFT code."]}, "run_times": {"this_property": ["r²SCAN single point (12 atoms, 300 k-points, spin-polarised): 39 s on 8 vCPUs (Intel Xeon).", "NumPy and SciPy, dipolar sum over the spin density: 5 s on 8 vCPUs (Intel Xeon).", "r²SCAN single point with force-theorem magnetic anisotropy, continued from the converged state, 2 runs (12 atoms, 300 k-points, spin-polarised): 6.0 min (2,400-point k-mesh for the non-self-consistent bands) and 13 min (8,100-point k-mesh for the non-self-consistent bands) on 8 vCPUs (Intel Xeon).", "Together these used 2.6 vCPU-hours."]}}